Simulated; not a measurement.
{"material": "P2₁3 CoSi(100) on Pm-3m ScAl₃(100)", "family": "joints between two conductors", "design": {"substrate": "ScAl3", "film": "CoSi", "fit": 1}, "method": "One abrupt interface between two stoichiometric slabs in vacuum, at 0 K, with the film strained to the substrate. Indices are on the axes of each space group's standard setting. Each crystal was relaxed beforehand in r²SCAN+rVV10 in VASP. The learned potential PET-MAD ranked its faces and endings, and with D3 chose the arrangement, and but for magnetic metals and some other magnets set the film's thinning and inner displacements and each slab's far face, which DFT holds as they are. r²SCAN+rVV10 in our DFT code (PAW, 480 eV, dipole correction) relaxed up to 6 Å on each side of the interface, and the same atoms of each slab alone, for up to three pairs of endings. The values are those of the pair with the highest work of separation less the cost of its two cuts, which is the potential's less what the bare slabs gain in DFT.", "check_against_measurements": {"summary": "The works were compared with published values for 30 pairs. The 6 pairs of solid elements, whose values rest on estimated surface energies, were 0.27 J/m² off (root mean square), but the 24 of a metal on a carbide, nitride or boride, mostly measured as liquid drops and then raised by 28% (the median by which the solid metals' calculated surface energies exceed their liquids' measured surface tensions), were 1.3 J/m² too high on average, and their differences hardly beat predicting none (1.15 against 1.26 J/m²). The work functions of 41 faces, nearly all of elements, were 0.31 eV off, and 0.11 eV too low on average. Works between other compounds, and the distance, are unchecked. About a fifth of the library was added after this comparison: most of its magnets, ordered alloys and semimetals, every crystal of over 24 atoms, and those with Pr, Nd or a noble gas.", "properties": {"work of separation": {"bar": "missed, with an error in a change of 1.18 J/m², against a bar of 0.45 and 1.44 for predicting no change", "least_change_taken_as_resolved": "1.45 J/m²"}, "contact potential": {"bar": "missed, with an error in a change of 0.41 eV, against a bar of 0.30 and 0.82 for predicting no change", "least_change_taken_as_resolved": "0.45 eV"}}}, "warnings": ["Nothing tests whether the two crystals would react, or whether this interface could be grown. Other faces, endings or oxygen contents can give very different values."], "substrate": {"formula": "ScAl3", "space_group": "Pm-3m", "lattice_lengths_A": [4.079, 4.079, 4.079], "face": "(100)", "cells_in_the_ending": 1, "outer_planes_before_relaxing": "Al₂, ScAl at 2.0 Å", "bare_work_function_eV": 4.44}, "film": {"formula": "CoSi", "space_group": "P2_13", "lattice_lengths_A": [4.376, 4.376, 4.376], "face": "(100)", "cells_in_the_ending": 1, "outer_planes_before_relaxing": "CoSi, CoSi at 0.9 Å, CoSi at 2.2 Å", "note": "The lattice lengths are the unstrained crystal's, and the bare levels the strained film's.", "bare_work_function_eV": 4.65}, "fit": "4 cells of CoSi(100) on 5 of ScAl₃(100), with [001] along [012], in 83.2 Å² and 156 atoms; the film is strained by +4.2% and +4.2% in the plane and −2.5% along its normal", "values": {"work_of_separation_J_per_m2": 2.94, "shortest_distance_across_A": 2.3, "contact_potential_eV": 0.2}, "standard_errors": {}, "definitions": {"work_of_separation_J_per_m2": "The energy to part the interface into two relaxed slabs, with the film still strained.", "shortest_distance_across_A": "The shortest distance between an atom of the substrate and one of the film.", "contact_potential_eV": "The film's work function less the substrate's, on the bare faces that join."}, "search": ["the learned potential PET-MAD, with D3's dispersion, relaxed 32 placings of 2 pairs of endings, and has a work of separation of 3.17 J/m² for this one", "ScAl₃ ends, before relaxing and in one cell of its face, in Al₂, ScAl at 2.0 Å", "CoSi ends, before relaxing and in one cell of its face, in CoSi, CoSi at 0.9 Å, CoSi at 2.2 Å", "CoSi is chiral, and the search may have laid it in either hand"], "other_endings": ["in the same DFT with ScAl₃ ending in ScAl, Al₂ at 2.0 Å, which ranks 0.16 J/m² behind: contact potential +0.87 eV and work of separation 2.78 J/m² (its joined cell's furthest atom, of Al, moved 0.43 Å)"], "bonding": "shortest distance across 2.30 Å (Co–Al, the film's atom first); contacts within 1.17 times their covalent radii and 0.7 Å of both atoms' shortest: Co–Al 18.0 per nm² at 2.30–2.85 Å, Si–Al 10.8 per nm² at 2.39–2.70 Å", "structure": {"cell_A": [[4.079, 8.159, 0.0], [-8.159, 4.079, 0.0], [0.0, 0.0, 38.4]], "symbols": "Sc Al Al Al Sc Al Al Al Sc Al Al Al Sc Al Al Al Sc Al Al Al Sc Al Al Al Sc Al Al Al Sc Al Al Al Sc Al Al Al Sc Al Al Al Sc Al Al Al Sc Al Al Al Sc Al Al Al Sc Al Al Al Sc Al Al Al Co Si Si Co Co Si Si Co Co Si Si Co Co Si Si Co Co Si Si Co Co Si Si Co Co Si Si Co Co Si Si Co Co Si Si Co Co Si Si Co Co Si Si Co Co Si Si Co Co Si Si Co Co Si Si Co Co Si Si Co Co Si Si Co Co Si Si Co Co Si Si Co Co Si Si Co Co Si Si Co Co Si Si Co Co Si Si Co Co Si Si Co Co Si Si Co", "substrate_atoms": 60, "positions_from_the_learned_potential_A": [[-4.08, 4.08, 7.51], [-2.04, 6.12, 7.49], [-4.08, 6.12, 9.52], [-2.04, 4.09, 9.52], [-4.08, 4.08, 11.59], [-2.04, 6.12, 11.59], [-4.09, 6.14, 13.66], [-2.03, 4.1, 13.63], [-4.0, 4.08, 15.66], [-2.04, 6.17, 15.7], [-3.9, 5.94, 17.8], [-1.87, 4.09, 18.03], [-4.08, 8.16, 7.51], [-2.04, 10.2, 7.49], [-4.08, 10.2, 9.52], [-2.04, 8.17, 9.52], [-4.08, 8.16, 11.59], [-2.04, 10.2, 11.59], [-4.08, 10.16, 13.64], [-2.07, 8.15, 13.64], [-4.12, 8.19, 15.79], [-2.03, 10.24, 15.69], [-3.9, 10.49, 18.03], [-2.08, 8.41, 17.76], [-0.0, 0.0, 7.51], [-6.12, 6.12, 7.49], [0.0, 2.04, 9.52], [-6.12, 4.09, 9.52], [-0.0, 0.0, 11.59], [-6.12, 6.12, 11.59], [0.02, 2.05, 13.62], [-6.1, 4.09, 13.61], [-4.08, 12.19, 15.56], [-6.12, 6.11, 15.65], [-0.28, 1.96, 17.57], [-6.04, 4.19, 17.57], [-0.0, 4.08, 7.51], [2.04, 6.12, 7.49], [0.0, 6.12, 9.52], [2.04, 4.09, 9.52], [-0.0, 4.08, 11.59], [2.04, 6.12, 11.59], [0.0, 6.11, 13.62], [-6.11, 8.16, 13.65], [-0.01, 4.07, 15.69], [2.03, 6.1, 15.69], [0.02, 6.29, 17.56], [1.81, 3.71, 17.94], [-0.0, 8.16, 7.51], [-2.04, 2.04, 7.49], [-4.08, 2.04, 9.52], [2.04, 8.17, 9.52], [-0.0, 8.16, 11.59], [-2.04, 2.04, 11.59], [-4.1, 2.05, 13.61], [2.04, 8.15, 13.6], [-0.01, 8.19, 15.58], [-2.04, 2.0, 15.57], [0.16, 9.97, 17.76], [2.11, 8.08, 17.67], [-4.19, 4.96, 30.85], [-1.75, 4.64, 30.91], [-3.22, 7.03, 30.31], [-2.77, 2.69, 30.1], [-2.58, 5.21, 28.84], [-0.93, 3.34, 28.84], [-3.62, 3.07, 28.06], [0.01, 5.33, 27.98], [-4.21, 4.89, 26.77], [-1.82, 4.72, 26.72], [-3.21, 7.05, 25.92], [-2.75, 2.73, 25.87], [-2.6, 5.21, 24.65], [-0.91, 3.35, 24.6], [-3.6, 3.08, 23.81], [0.0, 5.34, 23.75], [-4.2, 4.92, 22.51], [-1.82, 4.74, 22.47], [-3.23, 7.05, 21.63], [-2.75, 2.75, 21.67], [-2.67, 5.2, 20.32], [-0.87, 3.28, 20.34], [-3.77, 3.24, 19.72], [0.05, 5.25, 19.6], [-2.15, 9.04, 30.85], [0.29, 8.72, 30.91], [-5.26, 2.95, 30.31], [-0.73, 6.77, 30.1], [-0.54, 9.29, 28.84], [1.11, 7.41, 28.84], [-1.58, 7.15, 28.06], [-2.03, 1.25, 27.98], [-2.17, 8.97, 26.77], [0.22, 8.8, 26.72], [-5.25, 2.97, 25.92], [-0.71, 6.81, 25.87], [-0.56, 9.29, 24.65], [1.13, 7.43, 24.6], [-1.57, 7.14, 23.81], [-2.03, 1.26, 23.75], [-2.16, 8.96, 22.53], [0.23, 8.8, 22.47], [-5.25, 2.91, 21.74], [-0.7, 6.79, 21.66], [-0.58, 9.25, 20.36], [1.08, 7.5, 20.24], [-1.49, 7.01, 19.6], [-2.01, 1.44, 19.52], [-0.11, 2.92, 30.85], [-5.83, 6.68, 30.91], [0.86, 4.99, 30.31], [-6.85, 4.73, 30.1], [1.5, 3.17, 28.84], [-5.01, 5.37, 28.84], [0.46, 1.03, 28.06], [-4.07, 7.37, 27.98], [-0.13, 2.85, 26.77], [-5.9, 6.76, 26.72], [0.87, 5.01, 25.92], [-6.83, 4.77, 25.87], [1.48, 3.17, 24.65], [-4.99, 5.39, 24.6], [0.47, 1.03, 23.82], [-4.06, 7.38, 23.74], [-0.12, 2.85, 22.55], [-5.88, 6.75, 22.5], [0.88, 4.96, 21.73], [-6.82, 4.77, 21.7], [1.48, 3.14, 20.42], [-5.06, 5.46, 20.26], [-7.62, 5.07, 19.63], [-4.13, 7.61, 19.43], [1.93, 7.0, 30.85], [-3.79, 10.76, 30.91], [-1.18, 0.91, 30.31], [-4.81, 8.81, 30.1], [3.54, 7.25, 28.84], [-2.97, 9.45, 28.84], [2.5, 5.11, 28.06], [-6.11, 3.29, 27.98], [1.91, 6.93, 26.77], [-3.86, 10.84, 26.72], [-1.17, 0.93, 25.92], [-4.79, 8.85, 25.87], [3.52, 7.25, 24.65], [-2.95, 9.47, 24.6], [2.53, 5.12, 23.8], [-6.11, 3.29, 23.76], [1.91, 6.94, 22.52], [-3.86, 10.86, 22.47], [-1.18, 0.94, 21.67], [-4.77, 8.86, 21.65], [3.46, 7.27, 20.38], [-2.94, 9.43, 20.32], [2.41, 5.32, 19.71], [-6.14, 3.26, 19.67]], "relaxed_positions_A": [[-4.08, 4.08, 7.51], [-2.04, 6.12, 7.49], [-4.08, 6.12, 9.52], [-2.04, 4.09, 9.52], [-4.08, 4.08, 11.59], [-2.04, 6.12, 11.59], [-4.09, 6.14, 13.66], [-2.04, 4.1, 13.64], [-4.04, 4.09, 15.65], [-2.06, 6.16, 15.73], [-3.94, 5.93, 17.8], [-1.89, 4.06, 18.02], [-4.08, 8.16, 7.51], [-2.04, 10.2, 7.49], [-4.08, 10.2, 9.52], [-2.04, 8.17, 9.52], [-4.08, 8.16, 11.59], [-2.04, 10.2, 11.59], [-4.1, 10.17, 13.64], [-2.09, 8.16, 13.65], [-4.15, 8.2, 15.79], [-2.06, 10.24, 15.73], [-3.91, 10.51, 18.05], [-2.13, 8.32, 17.78], [-0.0, 0.0, 7.51], [-6.12, 6.12, 7.49], [0.0, 2.04, 9.52], [-6.12, 4.09, 9.52], [-0.0, 0.0, 11.59], [-6.12, 6.12, 11.59], [-0.0, 2.05, 13.62], [-6.12, 4.09, 13.61], [-4.11, 12.2, 15.55], [-6.16, 6.11, 15.67], [-0.27, 1.93, 17.61], [-6.1, 4.21, 17.58], [-0.0, 4.08, 7.51], [2.04, 6.12, 7.49], [0.0, 6.12, 9.52], [2.04, 4.09, 9.52], [-0.0, 4.08, 11.59], [2.04, 6.12, 11.59], [-0.01, 6.13, 13.63], [-6.13, 8.17, 13.66], [-0.03, 4.08, 15.69], [2.0, 6.13, 15.7], [-0.02, 6.3, 17.58], [1.77, 3.76, 18.0], [-0.0, 8.16, 7.51], [-2.04, 2.04, 7.49], [-4.08, 2.04, 9.52], [2.04, 8.17, 9.52], [-0.0, 8.16, 11.59], [-2.04, 2.04, 11.59], [-4.1, 2.05, 13.62], [2.02, 8.15, 13.61], [-0.04, 8.22, 15.6], [-2.07, 2.02, 15.62], [0.03, 10.07, 17.8], [2.03, 8.14, 17.66], [-4.13, 4.93, 30.9], [-1.69, 4.61, 30.96], [-3.16, 7.0, 30.36], [-2.72, 2.66, 30.15], [-2.52, 5.18, 28.9], [-0.87, 3.31, 28.89], [-3.56, 3.04, 28.11], [0.07, 5.3, 28.03], [-4.15, 4.86, 26.82], [-1.76, 4.69, 26.78], [-3.16, 7.02, 25.97], [-2.69, 2.7, 25.93], [-2.54, 5.18, 24.7], [-0.85, 3.32, 24.66], [-3.54, 3.06, 23.87], [0.07, 5.31, 23.82], [-4.15, 4.9, 22.55], [-1.77, 4.72, 22.51], [-3.18, 7.02, 21.67], [-2.69, 2.71, 21.74], [-2.58, 5.19, 20.36], [-0.82, 3.27, 20.37], [-3.66, 3.22, 19.81], [0.16, 5.25, 19.61], [-2.09, 9.01, 30.9], [0.35, 8.69, 30.96], [-5.2, 2.92, 30.36], [-0.68, 6.74, 30.15], [-0.48, 9.26, 28.9], [1.17, 7.38, 28.89], [-1.52, 7.12, 28.11], [-1.97, 1.22, 28.03], [-2.11, 8.94, 26.82], [0.28, 8.77, 26.78], [-5.2, 2.94, 25.97], [-0.65, 6.78, 25.93], [-0.5, 9.26, 24.7], [1.19, 7.4, 24.66], [-1.51, 7.12, 23.86], [-1.96, 1.23, 23.81], [-2.11, 8.94, 22.57], [0.28, 8.77, 22.52], [-5.2, 2.89, 21.79], [-0.64, 6.76, 21.71], [-0.52, 9.24, 20.42], [1.15, 7.47, 20.28], [-1.41, 7.04, 19.66], [-1.97, 1.43, 19.55], [-0.05, 2.9, 30.9], [-5.77, 6.65, 30.96], [0.92, 4.96, 30.36], [-6.8, 4.7, 30.15], [1.56, 3.14, 28.9], [-4.95, 5.35, 28.89], [0.52, 1.0, 28.11], [-4.01, 7.34, 28.03], [-0.07, 2.82, 26.82], [-5.84, 6.73, 26.78], [0.92, 4.98, 25.97], [-6.77, 4.74, 25.93], [1.54, 3.14, 24.7], [-4.93, 5.36, 24.66], [0.53, 1.0, 23.86], [-3.99, 7.35, 23.8], [-0.07, 2.83, 22.59], [-5.82, 6.73, 22.54], [0.93, 4.95, 21.78], [-6.76, 4.73, 21.73], [1.54, 3.15, 20.47], [-4.98, 5.42, 20.3], [-7.55, 5.1, 19.68], [-4.09, 7.58, 19.44], [1.99, 6.97, 30.9], [-3.73, 10.73, 30.96], [-1.12, 0.88, 30.36], [-4.76, 8.78, 30.15], [3.6, 7.22, 28.9], [-2.91, 9.42, 28.89], [2.56, 5.08, 28.11], [-6.05, 3.26, 28.03], [1.97, 6.9, 26.82], [-3.8, 10.81, 26.78], [-1.12, 0.9, 25.97], [-4.73, 8.82, 25.93], [3.58, 7.22, 24.7], [-2.89, 9.44, 24.66], [2.59, 5.09, 23.86], [-6.05, 3.27, 23.82], [1.96, 6.93, 22.55], [-3.8, 10.84, 22.51], [-1.13, 0.91, 21.71], [-4.7, 8.82, 21.71], [3.54, 7.25, 20.41], [-2.88, 9.41, 20.35], [2.5, 5.3, 19.77], [-6.05, 3.24, 19.68]], "largest_force_eV_per_A": 0.024}, "run_times": ["structure search with the learned potential PET-MAD and D3 (156 atoms): 299 s on 16 vCPUs (AMD EPYC).", "r²SCAN+rVV10 relaxation of a slab in our DFT code, 5 runs (60 to 156 atoms): 32 to 258 s each on 16 vCPUs (AMD EPYC, Intel Xeon).", "r²SCAN+rVV10 single point of a slab in our DFT code, 5 runs (60 to 156 atoms): 14 to 305 s each on 16 vCPUs (AMD EPYC, Intel Xeon)."]}